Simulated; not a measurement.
{"formula": "Bi3CrO7", "space_group": "C222_1", "property": "relaxed structure and formation energy", "method": {"name": "r²SCAN+U (U = 1 eV on Cr)", "program": "dft", "known_error": "On oxides and halides with a U in our tests, it missed measured formation enthalpies by 0.03 eV per atom and volumes by 1% on average. Its competing phases and elements may have used any of our builds. Put on one zero, their energies agreed within 0.13 meV per atom in nine of ten, but about one magnetic run in fifty ended in another state."}, "notes": ["A learned potential took the relaxation's first steps, and DFT finished it. No distortion of lower symmetry was looked for, except any that an order of spins or orbitals brings, so the crystal may be unstable against one.", "The values with spin–orbit coupling rest on a further run, with no atom moved and the spins started along c. All the others leave it out. In our tests on four compounds of Pb, formation energies lay 0.12 eV per atom below measured enthalpies on average without the coupling, and 0.03 below with it.", "The hull is built from a list of measured and predicted phases of these elements, in the same method. Most of those were relaxed by a learned potential and then loosely by DFT, which in a few left the potential's cell as it was.", "The energies of the metals with a U, and of O₂, F₂ and Cl₂, each have a shift that is fitted to measured formation enthalpies.", "A label such as Bi1 counts that element's sites, in the structure's order.", "The formation energy is relative to rhombohedral Bi, Cr's fitted energy and O₂'s fitted energy.", "Our list of phases has no other structure of this formula, so none was compared.", "Its gap is called direct or indirect in the zone of the magnetic cell, which is twice as large as the crystal's primitive cell and folds its bands.", "r²SCAN+U can choose the wrong magnetic order, or give one to a crystal that really has none."], "caution": "Some of these results are doubtful; see the notes after them.", "values": {"formation_energy_eV_per_atom": -1.467, "energy_above_hull_meV_per_atom": 119, "band_gap_eV": 0.17, "gap_is_direct": false, "least_direct_gap_eV": 0.22, "density_g_per_cm3": 8.86, "volume_Å3_per_atom": 13.48, "magnetic_order": "antiferromagnetic", "kind_of_order_is_decided_in_this_method": true, "net_moment_μB_per_formula_unit": 0.0, "formation_energy_with_spin_orbit_eV_per_atom": -1.332, "band_gap_with_spin_orbit_eV": 0.14, "dimensions_of_bonding": 3, "is_polar": false, "nearest_neighbours_Å": {"Cr–O": 1.94, "Bi–O": 2.21}, "neighbours": {"Bi1": "6 O (2 at 2.37, 2 at 2.39 and 2 at 2.40 Å) [distorted BiO₆ trigonal prism]", "Bi2": "7 O at 2.21 to 2.55 Å", "Cr": "6 O (4 at 1.94 and 2 at 2.02 Å) [CrO₆ octahedron, angles 79 to 95°]", "O1 and O3": "4 Bi at 2.21 to 2.40 Å", "O2": "2 Cr at 1.94 Å (144° apart) and 2 Bi at 2.55 Å", "O4": "1 Cr at 1.94 Å and 2 Bi at 2.29 and 2.35 Å", "O5": "1 Cr at 2.02 Å and 3 Bi (1 at 2.23, 1 at 2.37 and 1 at 2.48 Å)"}, "shortest_distances_of_other_pairs_Å": {"Bi–Cr": 3.47, "Bi–Bi": 3.54, "Cr–Cr": 3.68}, "lowest_mixture_of_other_formulas": [{"formula": "Bi6Cr2O15", "space_group": "Ccc2", "share_of_atoms": 0.488, "formation_energy_eV_per_atom": -1.566, "structure_is_from": "the Materials Project"}, {"formula": "Bi8CrO15", "space_group": "P2_1/m", "share_of_atoms": 0.436, "formation_energy_eV_per_atom": -1.472}, {"formula": "Cr2O3", "space_group": "R-3c", "share_of_atoms": 0.076, "formation_energy_eV_per_atom": -2.375, "structure_is_from": "the Materials Project"}], "energy_above_that_mixture_meV_per_atom": 119}, "structure": {"cell": {"a": 7.691, "b": 10.467, "c": 7.369}, "sites": [["Bi", "4a", 0.0431, 0, 0], ["Bi", "8c", 0.232, 0.2688, 0.7603], ["Cr", "4a", 0.5035, 0, 0], ["O", "4b", 0, 0.1425, 0.25], ["O", "4b", 0, 0.5567, 0.25], ["O", "4b", 0, 0.8562, 0.25], ["O", "8c", 0.1789, 0.3702, 0.0391], ["O", "8c", 0.1985, 0.3797, 0.4648]], "relaxed_in": "r²SCAN+U (U = 1 eV on Cr)", "before_relaxation": {"source": "a calculated one from the Alexandria database", "space_group": "C222_1", "cell": {"a": 7.763, "b": 10.584, "c": 7.475}, "sites": [["Bi", "4a", 0.0366, 0, 0], ["Bi", "8c", 0.2308, 0.27, 0.758], ["Cr", "4a", 0.502, 0, 0], ["O", "4b", 0, 0.1399, 0.25], ["O", "4b", 0, 0.5647, 0.25], ["O", "4b", 0, 0.8556, 0.25], ["O", "8c", 0.1868, 0.3709, 0.0367], ["O", "8c", 0.2013, 0.3789, 0.4675]]}}, "notes_on_the_results": {"notes": ["Through its 6 O, Bi1 shares edges with 6 Bi and 1 Cr, and corners with 4 Bi (Bi–O–Bi 111 to 121°). Through its 7 O, Bi2 shares edges with 5 Bi and 2 Cr, and corners with 3 Bi and 2 Cr. Through its 6 O, Cr shares edges with 5 Bi, and corners with 4 Bi and 2 Cr (Cr–O–Cr 144°).", "In its magnetic order, a distortion shifts atoms by up to 0.06 Å, which is averaged out in the structure that is given.", "Occupations of the d shells' natural orbitals, out of 1 for each spin, with U = 1 eV on Cr: Cr, majority 0.96, 0.84, 0.81, 0.37, 0.35 and minority 0.27 × 2, 0.13, 0.12, 0.11.", "The electrons with a U may settle in several states, and this is the lowest that a search found in this cell.", "Spin–orbit coupling changes the gap by at most a third, and on average narrows the direct gaps by under a third of the least one, so the bands are taken not to be inverted by it. Its band edges weren't searched for again with spin–orbit coupling, so its gap with that may be too wide.", "In our tests on oxides of tetravalent or pentavalent Cr, so narrow a gap in r²SCAN with a U was typically a quarter of HSE06's. So it may be several times too narrow, though the only one that we could set against measurement was too wide."]}, "run_times": {"relaxation_and_ground_state": ["The learned potential PET-OMat, first guess at the structure, which DFT may not use (22 atoms): 7 s on 4 vCPUs (Intel Xeon).", "r²SCAN+U single point, 9 runs (22 atoms): from 28 s to 70 s (both of those: 36 k-points, spin-polarised) on 4 vCPUs (AMD EPYC), summing to 7.0 min.", "r²SCAN+U single point, 31 runs (spin-polarised): from 13 s (44 atoms, 12 k-points, light settings) to 3.9 min (44 atoms, 192 k-points) on 16 vCPUs (AMD EPYC), summing to 27 min.", "r²SCAN+U search for the lowest filling of the orbitals, 3 runs (spin-polarised, light settings): from 19 s (22 atoms, 8 k-points) to 53 s (44 atoms, 4 k-points) on 4 vCPUs (AMD EPYC), summing to 1.7 min.", "r²SCAN+U relaxation, 4 runs: from 43 s (22 atoms, 128 k-points, 9 steps) to 5.0 min (22 atoms, 128 k-points, spin-polarised, 17 steps) on 16 vCPUs (AMD EPYC), summing to 9.3 min.", "r²SCAN+U single point with band energies, 4 runs (44 atoms, spin-polarised): from 49 s (24 k-points, bands at 12 k-points) to 8.2 min (192 k-points, bands at 103 k-points) on 16 vCPUs (AMD EPYC), summing to 16 min.", "r²SCAN+U+SOC single point with band energies (44 atoms, 24 k-points, bands at 12 k-points): 18 min on 16 vCPUs (AMD EPYC).", "Together these used 19 vCPU-hours."]}}